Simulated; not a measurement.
{"formula": "InGeF5", "space_group": "C2/m", "property": "effective masses", "method": {"name": "r²SCAN+rVV10 without spin–orbit coupling or phonons, as the bare bands' conductivity masses, averaged over each edge's carriers at 300 K", "program": "The DFT code and BoltzTraP2 26.3.1", "known_error": "In our tests against HSE06 with spin–orbit coupling, r²SCAN's mean masses were 8% off for the electrons of 12 semiconductors and 13% off for the holes of nine, which were mostly too light."}, "notes": ["A carrier's mass is the harmonic mean over directions.", "The distance to the next band is the least at one k-point, among the states within 0.1 eV of the edge.", "Coordinates of k are in the reciprocal axes of the conventional cell.", "The remaining notes are on the crystal's structure and ground state.", "The gap of a halide in r²SCAN+rVV10 is typically 25 to 35% too narrow, by our tests."], "caution": "The crystal's structure or ground state is in some doubt; see the notes after the results.", "values": {"electron_mass_mₑ": 0.79, "electron_masses_by_direction_mₑ": {"along b": 0.57, "at 15° from c": 0.66, "at 15° from the normal to the bc plane": 1.9}, "electron_mass_within_layers_mₑ": 0.82, "electron_density_of_states_mass_mₑ": 0.86, "effective_density_of_conduction_states_at_300_K_per_cm3": 2e+19, "conduction_bottom_at": "zone-boundary point k = (0, 0, 0.5)", "distance_to_the_next_conduction_band_eV": 1.79, "hole_mass_mₑ": 1.8, "hole_masses_by_direction_mₑ": {"along b": 0.9, "at 9° from the normal to the bc plane": 2.2, "at 9° from c": 17}, "hole_mass_within_layers_mₑ": 1.3, "hole_density_of_states_mass_mₑ": 4.3, "effective_density_of_valence_states_at_300_K_per_cm3": 2.2e+20, "valence_top_at": "zone-boundary point k = (0.5, 0.5, −0.5)", "distance_to_the_next_valence_band_eV": 2.38}, "structure": {"cell": {"a": 9.576, "b": 4.085, "c": 6.593, "beta": 124.91}, "sites": [["In", "2a", 0, 0, 0], ["Ge", "2d", 0, 0.5, 0.5], ["F", "2b", 0, 0.5, 0], ["F", "4i", 0.0513, 0, 0.3531], ["F", "4i", 0.2605, 0, 0.1714]], "relaxed_in": "r²SCAN+rVV10", "starting_structure": "a calculated one from the Alexandria database"}, "ground_state": {"method": "r²SCAN+rVV10", "program": "dft", "energy_above_hull_meV_per_atom": 158, "magnetic_order": "none"}, "notes_on_the_results": {"notes": ["The remaining notes are on the crystal's structure and ground state.", "The crystal's relaxation moved far from the starting structure."]}, "run_times": {"this_property": ["r²SCAN+rVV10 single point with band energies (7 atoms, 100 k-points, bands at 144 k-points): 10 s on 4 vCPUs (AMD EPYC).", "r²SCAN+rVV10 single point with band energies, 4 runs (7 atoms, 100 k-points): from 5 s (bands at 320 k-points) to 8 s (bands at 287 k-points) on 16 vCPUs (AMD EPYC), summing to 27 s.", "BoltzTraP2, band interpolation and Boltzmann transport (7 atoms, 2 bands, 654 irreducible k-points): 9 s on 4 vCPUs (Intel Xeon).", "Together these used 8.5 vCPU-minutes."]}}